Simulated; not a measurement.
{"formula": "ScPdCuGa", "space_group": "F-43m", "property": "orbital make-up of the electronic states", "method": {"name": "r²SCAN, with Löwdin's projections of the states", "program": "our DFT code", "known_error": "In our tests on 61 crystals, our DFT code and VASP agreed within 0.05 eV on a centre and 1 point on a share nine times in ten, but another choice of orbitals often changes a share by 10 to 60% of itself, and typically moves a centre by 0.1 eV, or by 0.3 for an early metal's d and 0.7 for a metal's p."}, "notes": ["Our DFT code projects the states on free atoms' orbitals, made orthogonal by Löwdin's method, and our own script averages over energy, so counts and shares are approximate.", "A shell's centre is the mean energy of the middle 80% of its filled states, over all its element's atoms, and its marks are the means around their 10% and 90% points. Its count includes its share of the bonds, so a formally empty shell has one too.", "Energies are from the Fermi level, and states are counted down to −12 eV, or −17 for Sc 3d, Ga 4s and Ga 4p. A shell may have gaps between its marks, so its centre is a mean and needn't be a level. Weight in a distant band can pull a mark far out, and the centre too.", "Densities of states are of both spins, and are converged to about 5%, except beside narrow peaks and in dips. Those at the Fermi level are averaged over about 0.1 eV, so beside a steep edge they take in its tail.", "The rest of the states lies in shells that aren't named, such as most elements' outer s, or in no orbital, as between the atoms. Most metals' empty p shells aren't projected on, so their neighbours' counts and shares take in part of that weight.", "The d shell of Sc is wide enough to take in part of the neighbours' states, so its weight in the filled states and at the Fermi level can be too high."], "structure": {"cell": {"a": 6.254}, "sites": [["Sc", "4a", 0, 0, 0], ["Pd", "4c", 0.25, 0.25, 0.25], ["Cu", "4d", 0.75, 0.75, 0.75], ["Ga", "4b", 0.5, 0.5, 0.5]], "relaxed_in": "r²SCAN", "starting_structure": "a calculated one from the Open Quantum Materials Database"}, "values": {"filled_shells": {"Sc 3d": {"electrons_per_atom": 1.9, "centre_eV": -2.51, "lower_mark_eV": -5.7, "upper_mark_eV": -0.3}, "Pd 4d": {"electrons_per_atom": 9.3, "centre_eV": -3.66, "lower_mark_eV": -4.9, "upper_mark_eV": -2.2}, "Cu 3d": {"electrons_per_atom": 9.7, "centre_eV": -3.34, "lower_mark_eV": -4.2, "upper_mark_eV": -2.6}, "Ga 4s": {"electrons_per_atom": 1.2, "centre_eV": -6.93, "lower_mark_eV": -8.6, "upper_mark_eV": -1.9}, "Ga 4p": {"electrons_per_atom": 2.7, "centre_eV": -3.01, "lower_mark_eV": -5.5, "upper_mark_eV": -0.5}}, "states_at_the_fermi_level_per_eV_per_atom": 0.48, "mean_states_per_eV_per_atom_in_ranges_from_the_fermi_level": {"−1.5 to 0 eV": 0.5, "−0.3 to 0 eV": 0.45, "0 to 0.3 eV": 0.51, "0 to 1.5 eV": 0.33}, "shares_at_the_fermi_level_percent": {"Sc 3d": 41, "Ga 4p": 26, "Pd 4d": 13, "Cu 3d": 8, "Ga 4s": 2, "the rest": 11}, "states_at_the_fermi_level_per_eV_per_atom_of_its_element": {"Sc 3d": 0.8, "Pd 4d": 0.25, "Cu 3d": 0.15, "Ga 4s": 0.033, "Ga 4p": 0.5}}, "ground_state": {"method": "r²SCAN", "program": "our DFT code", "energy_above_hull_meV_per_atom": 53, "magnetic_order": "none"}, "notes_on_the_results": {"notes": ["Within 1.5 eV of the Fermi level the density of states, per eV and atom and averaged over about 0.1 eV, is highest (0.59) at −1.45 eV. It stays above half of that from −1.68 to +0.62 eV, which reaches beyond those 1.5 eV. Within 1.5 eV of the Fermi level it is lowest (0.19) at +0.95 eV."]}, "run_times": {"this_property": ["Our DFT code, r²SCAN single point with density of states (4 atoms, 10×10×10 k-mesh, 18×18×18 k-mesh for the density of states): 17 s on 4 vCPUs (AMD EPYC)."]}}